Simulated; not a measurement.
{"formula": "BaLaAuSe2S", "space_group": "Cmcm", "property": "Seebeck coefficient against doping and temperature", "of": {"carriers": "holes"}, "method": {"name": "Boltzmann equation at a constant relaxation time, on HSE06's bands with spin–orbit coupling, as our own script fitted them to its levels and r²SCAN's", "program": "The DFT code and BoltzTraP2 26.3.1", "known_error": "In our only tests with gaps over 1 eV in r²SCAN, on three oxides and TiCoSb, whose gaps reach 2.2 eV, it fell short of all 14 measured coefficients, typically by a third. Our checks add no k-points between the lines that a note describes, so a value can occasionally be off by several times what they show, above all where many bands cross near an edge, as in a supercell."}, "notes": ["Each mass is that of one parabolic band with as many holes and the same conductivity or Seebeck coefficient.", "The values without an axis are for grains of all orientations side by side.", "While one sign of carrier conducts, the coefficient depends on how the relaxation time changes with energy, and not on its length. The second set of values has scattering in proportion to the density of states, which in doped crystals missed measurements by more, nearly always falling short, and sometimes had the wrong sign.", "Doping only moves the Fermi level in the static crystal's bands, which is crude at 10²¹ per cm³. Phonon drag and polarons are left out, and whether the crystal can be so doped or so heated isn't calculated.", "The remaining notes are on the crystal's structure and ground state.", "The gap in r²SCAN+rVV10 is typically 20 to 30% too narrow, by our tests."], "structure": {"cell": {"a": 4.298, "b": 13.997, "c": 10.786}, "sites": [["Ba", "4c", 0, 0.2602, 0.25], ["La", "4a", 0, 0, 0], ["Au", "4c", 0, 0.53, 0.25], ["Se", "8f", 0, 0.3543, 0.5596], ["S", "4c", 0, 0.9251, 0.25]], "relaxed_in": "r²SCAN+rVV10", "starting_structure": "a calculated one from the Open Quantum Materials Database"}, "values": {"net_doping_per_cm3": [1e+18, 1e+19, 1e+20, 1e+21], "seebeck_coefficient_microvolt_per_K": {"300 K": [431, 242, 106, 55], "600 K": [570, 375, 205, 104], "900 K": [666, 469, 284, 143]}, "seebeck_coefficient_with_scattering_by_density_of_states_microvolt_per_K": {"300 K": [358, 169, 34, 11], "600 K": [466, 271, 98, 17], "900 K": [543, 346, 160, 36]}, "seebeck_coefficient_by_axis_microvolt_per_K": {"a": {"300 K": [419, 229, 90, 55], "600 K": [550, 355, 187, 98], "900 K": [646, 450, 266, 133]}, "b": {"300 K": [450, 262, 126, 63], "600 K": [600, 404, 231, 108], "900 K": [687, 489, 300, 141]}, "c": {"300 K": [452, 262, 120, 37], "600 K": [582, 386, 208, 110], "900 K": [679, 482, 296, 169]}}, "conductivity_over_relaxation_time_1e18_per_ohm_m_s": {"300 K": [0.046, 0.44, 3.3, 21], "600 K": [0.033, 0.32, 2.8, 20], "900 K": [0.025, 0.25, 2.3, 18]}, "conductivity_over_relaxation_time_by_axis_1e18_per_ohm_m_s": {"a": {"300 K": [0.084, 0.78, 5.2, 27], "600 K": [0.052, 0.5, 4.2, 25], "900 K": [0.036, 0.36, 3.3, 23]}, "b": {"300 K": [0.034, 0.33, 3.0, 26], "600 K": [0.029, 0.29, 2.8, 24], "900 K": [0.025, 0.25, 2.5, 21]}, "c": {"300 K": [0.021, 0.2, 1.8, 9.7], "600 K": [0.017, 0.17, 1.6, 10], "900 K": [0.014, 0.14, 1.3, 10]}}, "undoped_seebeck_coefficient_microvolt_per_K": {"900 K": -226}, "undoped_seebeck_coefficient_with_scattering_by_density_of_states_microvolt_per_K": {"900 K": -337}, "undoped_seebeck_coefficient_by_axis_microvolt_per_K": {"a": {"900 K": -329}, "b": {"900 K": 5}, "c": {"900 K": -290}}, "undoped_conductivity_over_relaxation_time_1e18_per_ohm_m_s": {"900 K": 1.1e-05}, "undoped_conductivity_over_relaxation_time_by_axis_1e18_per_ohm_m_s": {"a": {"900 K": 1.8e-05}, "b": {"900 K": 9.8e-06}, "c": {"900 K": 6.7e-06}}, "undoped_carriers_of_each_sign_per_cm3": {"900 K": 190000000000000.0}, "fermi_level_below_the_valence_band_top_eV": {"300 K": [-0.06, 0.0, 0.1, 0.28], "600 K": [-0.2, -0.08, 0.05, 0.26], "900 K": [-0.38, -0.2, -0.01, 0.22]}, "conductivity_mass_in_electron_masses": {"300 K": [0.61, 0.64, 0.84, 1.4], "600 K": [0.86, 0.88, 0.99, 1.4], "900 K": [1.1, 1.1, 1.2, 1.6]}, "seebeck_mass_in_electron_masses": {"300 K": [0.62, 0.64, 0.83, 1.9], "600 K": [0.91, 0.92, 1.1, 1.9], "900 K": [1.3, 1.3, 1.4, 1.9]}, "highest_power_factor_over_relaxation_time_1e10_W_per_m_K2_s": {"300 K": 6.3, "600 K": 21, "900 K": 37}, "doping_at_that_power_factor_per_cm3": {"300 K": 1e+21, "600 K": 1e+21, "900 K": 1e+21}, "seebeck_coefficient_at_that_power_factor_microvolt_per_K": {"300 K": 55, "600 K": 104, "900 K": 143}, "with_a_coefficient_of_at_least_100_microvolt_per_K": {"highest_power_factor_over_relaxation_time_1e10_W_per_m_K2_s": {"300 K": 3.9}, "doping_at_that_power_factor_per_cm3": {"300 K": 1e+20}, "seebeck_coefficient_at_that_power_factor_microvolt_per_K": {"300 K": 101}}, "gap_of_these_bands_eV": 2.07}, "ground_state": {"method": "r²SCAN+rVV10", "program": "dft", "energy_above_hull_meV_per_atom": 16, "magnetic_order": "none"}, "notes_on_the_results": {"notes": ["The bands are r²SCAN's, corrected by a fit to HSE06's own levels at 48 k-points. Near the edges the fit misses a point that is left out of it by about 10 meV, on average.", "The bands have a gap of 2.07 eV, against a gap of 1.71 eV in r²SCAN with spin–orbit coupling. HSE06 places f bands only roughly, so these results would be unreliable if the narrow f bands of La lay near a band edge, which this calculation doesn't tell.", "Within 0.3 eV of their top, the valence bands have maxima at Γ (one valley), at Γ (one valley, 0.14 eV lower) and at Γ (one valley, 0.23 eV lower).", "The sums count the calculated bands' states within 1.2 eV of the band edges, with BoltzTraP2's limit on the Fermi function's argument (fd._FD_XMAX) set to 60. For the second set, our script finds the mean squared velocity at each energy in bins of 0.005 meV, on up to eight randomly shifted k-meshes.", "BoltzTraP2 interpolated the bands from 380 k-points that symmetry leaves distinct, and misses further points near the edges by about 1 meV. The crystal's lattice planes lie up to 10.8 Å apart, so each k-point near a band edge was put on a line of 12 across the zone, at right angles to those planes. As a check, the sums were repeated with lines of half as many, and with a Fourier series that is smoother from one line to the next, each time with other random shifts. That changes the given tables of Seebeck coefficients and conductivities by 2% or less, with a coefficient's size taken as at least 86 μV/K and at most 500.", "The undoped values hang on the gap, and the coefficient above all on the assumption that electrons and holes have the same relaxation time. At 900 K they hold only for a perfect crystal, since a real one's defects can outnumber so few carriers. At 300 and 600 K so few carriers cross the gap that they aren't given.", "The highest power factor is sought among the dopings of 10¹⁷ to 10²¹ per cm³ that give the coefficient the carriers' own sign, and leave the Fermi level within 0.5 eV of the gap. At 300, 600 and 900 K it is still rising at one of those limits. At 300 K its coefficient is under 100 μV/K in size, so the carriers' own conduction of heat would leave a poor thermoelectric."]}, "run_times": {"this_property": ["r²SCAN single point, 2 runs (12 atoms): 14 s (48 k-points) and 25 s (144 k-points) on 4 vCPUs (AMD EPYC).", "r²SCAN single point with band energies (12 atoms, 48 k-points, bands at 52 k-points): 10 s on 16 vCPUs (AMD EPYC).", "r²SCAN single point with band energies (12 atoms, 48 k-points, bands at 8 k-points): 17 s on 4 vCPUs (AMD EPYC).", "r²SCAN+SOC single point with band energies, 6 runs (12 atoms, 48 k-points): from 15 s (bands at 34 k-points) to 45 s (bands at 79 k-points) on 16 vCPUs (AMD EPYC), summing to 2.4 min.", "Gaussian-process model of a hybrid's correction to the bands, 4 runs: 1 to 2 s each on 4 vCPUs (AMD EPYC), summing to 5 s.", "HSE06+SOC single point with band energies, 3 runs (12 atoms, 12 k-points, light settings): from 1.9 min (bands at 12 k-points) to 2.3 min (bands at 18 k-points) on 16 vCPUs (AMD EPYC), summing to 6.2 min.", "r²SCAN+SOC single point with band energies, 3 runs (12 atoms, 48 k-points, bands at 78 k-points): 2.8 to 3.0 min each on 16 vCPUs (Intel Xeon), summing to 8.7 min.", "BoltzTraP2, band interpolation and Boltzmann transport, 3 runs (12 atoms, 11 bands): from 11 s to 12 s (both of those: 380 irreducible k-points) on 4 vCPUs (Intel Xeon), summing to 34 s.", "BoltzTraP2, band interpolation and search for valleys (12 atoms, 11 bands, 152 irreducible k-points): 2 s on 4 vCPUs (Intel Xeon).", "Together these used 4.8 vCPU-hours."]}}